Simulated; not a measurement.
{"step": "Rh(C2H4)2(acac)* → Rh(C2H4)(acac)* + C2H4*", "covered_by": "B*, 37 in the cell, or 23.5 a nm²", "abbreviations": {"acac": "acetylacetonate, C5H7O2"}, "face": "Rh(111)", "about": "Part of a network of reactions for the thermal atomic layer deposition of Rh on itself. The slab was cut from the crystal at rev-vdW-DF2's lattice (a = 3.811 Å), and is 6.6 Å thick, with its lowest 50% of atoms held. In rev-vdW-DF2's tests of this slab with Cl, CO and an adatom, a finer k-mesh than the energies' moved an energy of adsorption by up to 0.01 eV (0.6%), a wider cell (where the site was the same) by 0.04 eV (2.1%), and more held layers by 0.06 eV (3.0%), where the percentages are of those energies' mean size. The clean slab has no moment in rev-vdW-DF2, but r²SCAN+rVV10 has a magnetic state that is 3 meV an atom lower, which isn't used.", "method": "Plane-wave PAW DFT in our DFT code. rev-vdW-DF2 made the structures and vibrations, from starts that learned potentials proposed, and r²SCAN+rVV10, optB88-vdW and RPBE are single points on those structures. optB88-vdW is close kin to rev-vdW-DF2, so their agreement shows little. RPBE has no dispersion, so it binds large fragments too weakly, to the slab and to each other. A star marks what is adsorbed. Energies are electronic, with no zero-point energy unless they say so. PET-MAD ran with D3 dispersion. The slab is Rh100, with its lowest 50 atoms held, in a cell of 1.57 nm² by 27.5 Å, with a dipole correction. Its k-mesh is 2×2 shifted for structures and 3×3 for energies, which are extrapolated from a Gaussian smearing of 0.2 eV. Each energy had a search for lower electronic states. rev-vdW-DF2's also tested for a magnet, and the other methods have spin only where it found one. In a bond or a structure the slab's atoms are marked (s) and the layer's (l), and z is from the slab's highest atom under the layer alone. Atoms count as bonded within 1.22 times the sum of their covalent radii plus 0.1 Å, and hollows of different stacking aren't told apart. Wavenumbers are with the slab held still, so by the reduced mass the stretch of a bond to one of its atoms is too low, by up to about half where that atom is much the lighter. The layer is held still too, so the stretch of a heavy atom's bond to one of its light atoms can be several times too low. The layer serves as the surface. Its atoms stay near their places in the lowest arrangement found in which all touch the slab, and none of the slab's moves by over about 1.8 Å. Each energy is taken against that layer alone. Whatever the equation names is added to the whole layer. Whether such a layer would form, or last at a process's temperature, isn't tested here. Each reactant and product is at its lowest found, in a cell of its own with the whole layer.", "the_layer_alone_in_rev-vdW-DF2": {"copies_by_their_bonds": {"B to 3 Rh": 19, "B to 2 Rh": 11, "B to 1 Rh": 7}, "contacts_of_bonding_length_between_copies": {"B–B": 61}}, "search": "The learned potential PET-MAD began 32 scans, and refined the lowest. DFT tried 2 of its lowest paths, and a lower one may exist. Moves between sites are taken to be faster than the step.", "known_errors": ["Against 15 barriers of small molecules on Ru, Rh, Ir and NiAl, derived from measurements (three are those of functionals that match molecular beams, one of them RPBE), the mean absolute error was 0.41 eV (46% of the mean size) in rev-vdW-DF2, 0.50 (55%) in r²SCAN+rVV10, 0.35 (39%) in optB88-vdW and 0.16 (18%) in RPBE. On average rev-vdW-DF2 put the 7 from the gas 0.56 eV (77%) too low, the 5 splittings on the surface 0.29 eV (31%) too low and the 3 recombinations 0.28 eV (22%) too high. In rev-vdW-DF2, 29 differences between them of over 0.2 eV (0.87 on average) were 58% off, and 86% had the right sign. So rev-vdW-DF2 missed our pass mark (0.2 eV and 25%, with differences under 50% off and 85% right in sign). RPBE met it. Trends between faces are barely tested. No measured case had a halogen, a precursor or a large ligand, or was on Mo or a silicide.", "In all 26 whole reactions that were checked against tabulated enthalpies (of metal halides, carbonyls and RuO₄), all four methods put the way from the gaseous precursor to the film too far uphill, by a mean 1.6 to 1.9 eV a molecule (47% to 57% of the mean size). Their spread doesn't show this error, and how it's shared among the steps is unknown.", "That check is of clean faces. Among spectators only two values were checked, water's binding among O on Ru and CO's barrier to burning among O on Rh (with 0.44 of a layer, against the measured 0.5), and the mean absolute error was 0.18 eV (20% of the mean size) in rev-vdW-DF2, 0.33 (37%) in r²SCAN+rVV10, 0.18 (21%) in optB88-vdW and 0.27 (30%) in RPBE. These are too few for a pass.", "A lower arrangement may exist. A fragment that is no step's reactant has seldom had such a start.", "Of 161 random states and tops on covered faces, a search twice as long from another seed found one lower by over 0.1 eV for 29 (18%), by 1.12 eV at most, and only a higher one for 25. It found one for 1 of the 2 that had none.", "In 14 random cases with no spin in the narrower cells, VASP's r²SCAN+rVV10 gave the saddles' heights over their two ends within 0.008 eV of this program's on average (1.0% of their mean size), and 0.04 eV at worst."], "outcome": "The top is a saddle that was converged on DFT's forces, with a negative curvature along its mode. DFT relaxations from its two sides gave the structures before and after it. Those could stop at 0.05 eV/Å, so either may be a shelf and no true minimum.", "top_above_the_reactants_eV": {"covered": {"rev-vdW-DF2": 0.3, "r²SCAN+rVV10": 0.33, "optB88-vdW": 0.37, "RPBE": 0.06, "range": "0.31 eV, 117% of their mean size (0.07 eV without RPBE)"}, "clean": {"rev-vdW-DF2": 0.38, "r²SCAN+rVV10": 0.44, "optB88-vdW": 0.43, "RPBE": 0.51}}, "top_above_the_free_molecule_eV": {"covered": {"rev-vdW-DF2": -1.74, "r²SCAN+rVV10": -1.85, "optB88-vdW": -1.73, "RPBE": 0.22, "range": "2.07 eV, 149% of their mean size (0.12 eV without RPBE)", "signs": "differ, but only by RPBE's"}, "clean": {"rev-vdW-DF2": -2.08, "r²SCAN+rVV10": -2.67, "optB88-vdW": -2.06, "RPBE": 0.98}}, "rise_of_the_top_from_the_clean_face_eV": {"rev-vdW-DF2": 0.34, "r²SCAN+rVV10": 0.83, "optB88-vdW": 0.32, "RPBE": -0.75, "range": "1.58 eV, 282% of their mean size (0.51 eV without RPBE)", "signs": "differ, but only by RPBE's"}, "rates": {"about": "By transition-state theory, at kT/h over the highest in free energy of the top and the two sides, with no tunnelling, diffusion or count of equivalent paths. Where two fragments meet, a constant is per site, and is to be multiplied by both coverages. The adsorbate's atoms vibrate harmonically on a rigid slab, with imaginary modes and those under 50 cm⁻¹ raised to that, which understates the entropy of what is loosely bound. They leave out the layer's own vibrations and the entropy of its arrangements. The products apart have no energy here, so no rise to them is counted.", "°C": [200, 300, 400], "forward": {"rev-vdW-DF2_zero_point_change_to_the_top_eV": -0.03, "rev-vdW-DF2_prefactor_over_the_top_at_300_°C_per_s": "8.2e+12", "log10_rate_constant_per_s": {"rev-vdW-DF2": [10.0, 10.6, 11.0], "r²SCAN+rVV10": [9.7, 10.3, 10.7], "optB88-vdW": [9.3, 9.9, 10.4], "RPBE": [12.5, 12.6, 12.7], "range": [3.2, 2.7, 2.3], "range_without_RPBE": [0.7, 0.7, 0.6]}}, "from_the_gas": {"about": "Of an ideal gas that is trapped at every collision, and then either leaves or takes this step, on 15 sites a nm².", "collisions_per_site_and_s_at_10_Pa": [5000.0, 4600.0, 4200.0], "log10_chance_per_collision": {"rev-vdW-DF2": [0.0, 0.0, 0.0], "r²SCAN+rVV10": [0.0, 0.0, 0.0], "optB88-vdW": [0.0, 0.0, 0.0], "RPBE": [-9.3, -8.7, -8.3], "range": [9.3, 8.7, 8.3], "range_without_RPBE": [0.0, 0.0, 0.0]}}}, "in_rev-vdW-DF2": {"apart": {"Rh(C2H4)2(acac)*": "Rh to 2 B; C to 1 B"}, "along_the_path": {"before": {"eV_against_the_top_on_the_structures_mesh": -0.05, "parting_Rh1–C11_Å": 2.19, "bonded": "Rh to 2 B; C to 1 B"}, "top": {"eV_against_the_top_on_the_structures_mesh": 0.0, "parting_Rh1–C11_Å": 2.4, "bonded": "Rh to 3 B; C to 1 B"}, "after": {"eV_against_the_top_on_the_structures_mesh": -1.07, "parting_Rh1–C11_Å": 4.65, "bonded": "Rh to 4 B; C to 1 B"}}, "at_the_top": {"bonds_to_the_slab_Å": {"Rh1–B(l)": [2.17, 2.31, 2.38], "C20–B(l)": [1.66]}, "own_bonds_Å": {"Rh1–C2": 2.18, "Rh1–C5": 2.17, "C2–C5": 1.39, "Rh1–C8": 2.4, "Rh1–C11": 2.4, "C8–C11": 1.37, "C14–C18": 1.5, "Rh1–O19": 2.35, "C18–O19": 1.24, "C18–C20": 1.5, "C20–C22": 1.49, "C22–C23": 1.5, "Rh1–O27": 2.37, "C22–O27": 1.24}, "bader_charge_e": -0.01, "bader_charges_e": {"Rh1": 0.44, "C2": -0.07, "C5": -0.08, "C8": -0.07, "C11": -0.06, "C14": -0.01, "C18": 0.91, "O19": -1.12, "C20": -0.46, "C22": 0.91, "C23": -0.0, "O27": -1.1}, "work_function_eV": {"the_layer_alone": 5.3, "with_it": 3.95}, "wavenumbers_cm-1": "20i 65 72 81 89 95 106 114 122 122 138 144 146 157 162 193 202 232 249 266 313 320 365 371 421 468 518 557 561 641 680 701 803 841 843 882 918 929 957 965 969 972 982 987 989 1011 1046 1142 1190 1192 1208 1257 1277 1317 1334 1343 1396 1406 1407 1411 1414 1419 1497 1531 1582 1629 2926 2929 2972 2985 2996 3026 3033 3048 3054 3059 3074 3111 3134 3138 3163", "structure_Å": "Rh1 0.00 0.00 3.66; C2 -1.91 1.03 3.49; H3 -1.98 1.53 2.52; H4 -2.71 0.32 3.72; C5 -1.18 1.62 4.51; H6 -0.65 2.57 4.34; H7 -1.40 1.36 5.55; C8 1.17 0.50 5.69; H9 0.49 1.00 6.37; H10 1.51 -0.49 5.99; C11 1.81 1.18 4.69; H12 1.64 2.25 4.53; H13 2.67 0.74 4.17; C14 -1.80 -4.04 4.85; H15 -1.99 -4.63 3.94; H16 -1.45 -4.74 5.62; H17 -2.72 -3.55 5.17; C18 -0.74 -3.01 4.57; O19 -0.95 -1.81 4.81; C20 0.54 -3.54 3.97; H21 0.68 -4.58 4.30; C22 1.76 -2.73 4.19; C23 3.00 -3.41 4.70; H24 3.88 -2.78 4.56; H25 3.14 -4.38 4.19; H26 2.85 -3.62 5.77; O27 1.80 -1.52 3.93; B(l) 0.51 -0.35 1.43; B(l) 0.80 1.25 2.07; B(l) -1.10 -1.19 1.92; B(l) 0.43 -3.59 2.32"}}, "notes": ["Rh(C2H4)2(acac)* is bound differently on the clean face (Rh to 2 Rh; C to 1 Rh (×3); O to 1 Rh (×2)), so the two faces' values are of unlike states.", "On the clean face, the reactants are still whole on both sides of the saddle, so it only changes how they're bound.", "In RPBE the reactant lies above the free molecule at this structure, so barriers and rates from that state mean little there."], "doubts": ["Some of these results are doubtful; see the notes after them."], "notes_on_the_results": {"doubts": ["In rev-vdW-DF2 1 of 4 starts of Rh(C2H4)2(acac)* didn't stay as they were. The lowest of those moved an atom of the surface by 1.7 Å, 0.09 eV below the given state, which may be short-lived.", "On PET-MAD 12 of 112 starts of Rh(C2H4)2(acac)* on the clean face broke up, so it may split as it lands. Its state is only the lowest that stayed whole.", "The top moves an atom of the slab or the layer by 0.81 Å, so it doesn't simply lie on the face as that was cut."]}, "run_times": ["a search for a fragment's layers with the learned potential PET-MAD (137 atoms): 9,647 s on 16 vCPUs (Intel Xeon).", "anneals by molecular dynamics, and relaxations with a learned potential, and not DFT (137 atoms): 132 s on one shared H100.", "relaxations with a learned potential, and not DFT (137 atoms): 2 s on one shared H100.", "rev-vdW-DF2 relaxation of a slab in our DFT code, 5 runs (137 atoms): 223 to 568 s each on 16 vCPUs (AMD EPYC, Intel Xeon).", "rev-vdW-DF2 single point on a slab in our DFT code, with a search for lower electronic states, 2 runs (137 atoms): 65 to 3,332 s each on 16 vCPUs (AMD EPYC, Intel Xeon).", "a search for a fragment's poses with the learned potential PET-MAD (164 atoms): 4,390 s on 16 vCPUs (Intel Xeon).", "a search for a step's saddles with the learned potential PET-MAD (164 atoms): 2,906 s on 16 vCPUs (AMD EPYC).", "rev-vdW-DF2 search for a saddle and its ends in our DFT code, with the learned potential PET-MAD choosing the steps (164 atoms): 3,165 s on 16 vCPUs (AMD EPYC).", "a run of our DFT code that needed more memory, 2 runs (137 to 164 atoms): 434 to 1,018 s each on 16 vCPUs (AMD EPYC, Intel Xeon).", "rev-vdW-DF2 single point on a slab in our DFT code, with a search for lower electronic states, 2 runs (137 to 164 atoms): 461 to 479 s each on 32 vCPUs (AMD EPYC).", "r²SCAN+rVV10 single point on a slab in our DFT code, with a search for lower electronic states, 2 runs (137 to 164 atoms): 564 to 1,405 s each on 16 vCPUs (Intel Xeon).", "optB88-vdW single point on a slab in our DFT code, with a search for lower electronic states, 2 runs (137 to 164 atoms): 150 to 504 s each on 16 vCPUs (AMD EPYC, Intel Xeon).", "RPBE single point on a slab in our DFT code, with a search for lower electronic states, 2 runs (137 to 164 atoms): 116 to 120 s each on 16 vCPUs (AMD EPYC).", "rev-vdW-DF2 force constants of an adsorbate by finite differences in our DFT code, 5 runs (164 atoms): 1,582 to 3,879 s each on 16 vCPUs (AMD EPYC, Intel Xeon)."]}